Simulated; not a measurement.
{"formula": "Bi3InMo2O12", "space_group": "C2/c", "property": "point defect", "of": {"defect": "Bi on In's site"}, "method": {"name": "r²SCAN supercell at one k-point, searched from several starting structures in PBEsol, corrected for its size, and set against HSE06's band edges", "program": "VASP 6.6.1, with our DFT code for the band edges and the permittivity, and pydefect 0.10.1 for the correction"}, "notes": ["Charges from +2 to 0 were calculated, in a supercell of 72 atoms whose images lie 10.6 Å apart. There, at one mean-value k-point, away from Γ, VASP relaxed eleven defect structures with PBEsol, and then, with r²SCAN, the best at each charge that the defect held. A relaxation stops, often at its first step in the second functional, once it is predicted to gain under 4 meV more in the first or 8 meV in the second, and that gain is counted. One that runs out of steps may have up to 50 meV left. The size correction (after Kumagai and Oba) uses a static permittivity of 21 to 27 by axis.", "Only the nearest neighbours are listed, so longer bonds may be left out. In such a compound of Bi and Mo, HSE06's gap may be too wide as well as too narrow, and the levels' depths err with it. The edges' error also passes into the formation energies of charged states, and of those with a shallow or localised carrier.", "The remaining notes are on the crystal's structure and ground state.", "With spin–orbit coupling a gap in r²SCAN is usually too narrow, so it needn't be nearer the real one than the gap without."], "caution": "Some of these results are doubtful; see the notes after them.", "structure": {"cell": {"a": 17.058, "b": 11.62, "c": 5.37, "beta": 104.87}, "sites": [["Bi", "4e", 0, 0.1601, 0.25], ["Bi", "8f", 0.1563, 0.3822, 0.4352], ["In", "4e", 0, 0.5937, 0.25], ["Mo", "8f", 0.1683, 0.1276, 0.9274], ["O", "8f", 0.0516, 0.2921, 0.5255], ["O", "8f", 0.0854, 0.477, 0.0869], ["O", "8f", 0.0957, 0.0428, 0.7197], ["O", "8f", 0.1159, 0.2146, 0.118], ["O", "8f", 0.2163, 0.2126, 0.7381], ["O", "8f", 0.2466, 0.045, 0.1326]], "relaxed_in": "r²SCAN", "starting_structure": "a guess, made by putting other elements into another crystal's structure, and relaxing or resizing it with learned potentials"}, "values": {"host_band_gap_eV": 3.96, "stable_charges": [2, 0], "further_charges_may_be_stable": true, "transition_levels": [{"charges": "+2/0", "above_valence_band_eV": 1.38, "below_conduction_band_eV": 2.58}], "formation_energy_with_fermi_level_at_valence_band_top_eV": {"+2": -2.39, "+1": -0.96, "0": 0.36}, "formation_energy_with_fermi_level_in_mid_gap_eV": 0.36, "growth_for_these_energies": {"favours_the_defect": "most", "chemical_potentials_from_elements_at_0_K_eV": {"Bi": 0.0, "In": -1.39}, "in_equilibrium_with": ["solid Bi₂MoO₆ from the Materials Project"]}, "opposite_growth": {"chemical_potentials_from_elements_at_0_K_eV": {"Bi": -2.08, "In": -2.98}, "in_equilibrium_with": ["solid In₂O₃ from the Materials Project", "solid In₂Mo₃O₁₂ from the Materials Project"], "adds_to_formation_energy_eV": 0.48}, "capture_of_a_carrier": {"charge_before": 2, "captures": "electron", "zero_phonon_line_eV": 2.52, "relaxation_energy_eV": 0.98, "mean_phonon_energy_meV": 67, "huang_rhys_factor": 14.6, "classical_barrier_to_nonradiative_capture_eV": 0.61, "emission_peak_if_radiative_eV": 1.55, "emission_width_at_300_K_eV": 0.65}}, "ground_state": {"method": "r²SCAN", "program": "our DFT code", "energy_above_hull_meV_per_atom": 0, "magnetic_order": "none"}, "notes_on_the_results": {"notes": ["Aligned by the mean electrostatic potential, HSE06's valence-band top lies 0.49 eV below r²SCAN's, and its conduction-band bottom 0.29 eV above r²SCAN's, whose gap is 3.18 eV with the supercell's settings. These values leave out spin–orbit coupling, which narrows the ground state's gap by 0.15 eV. Unless it is said below, a deep level stays put while those edges move, so its depth changes by that edge's shift.", "The level (+2/0) takes more than one electron at once, but there the charge +1 lies 0.05 eV higher, so near that a negative U isn't shown.", "At a charge of +2, it has 6 O at 2.12 to 2.23 Å, where In had 6 O at 2.13 to 2.32 Å. At a charge of 0, it has 6 O at 2.28 to 2.50 Å, where In had 6 O at 2.13 to 2.32 Å.", "At a charge of +2 the defect can capture an electron from the conduction-band bottom, which frees 2.52 eV. The atoms then move, by 2.7 amu^½ Å in mass-weighted distance, and give 0.98 eV to phonons, so the emission peaks at 1.55 eV. Of that relaxation, 0.25 eV is the correction for the cell's size, mostly for the ions' polarisation beyond it. The motion and its forces are only those within the cell. By the forces that set off that motion, the phonons' mean energy is 67 meV, and so the Huang–Rhys factor is 15. That makes the band 0.60 eV wide at half its height in the cold, and 0.65 eV at 300 K. The two states' parabolas cross 0.61 eV up, which is the classical barrier to capture without light. Any error in HSE06's gap passes into these energies. This capture is at the level (+2/+1), 1.43 eV above the valence-band top and 2.52 eV below the conduction-band bottom. That isn't among the levels above, since the state at a charge of +1 misses being stable by 0.05 eV where it comes nearest. In that state, with one unpaired electron and 92% of the atoms' spin on six O and one Bi, it has 6 O at 2.19 to 2.37 Å, where In had 6 O at 2.13 to 2.32 Å. Stiff modes rule the phonons' mean energy, so the Huang–Rhys factor is a lower bound. The electron is taken from its band's edge, though by this method it first traps itself in this crystal, by 0.58 eV, which would lower the zero-phonon line by as much. In our tests in GaN, this method's emission peaks were 0.15 to 0.9 eV too low.", "No run was made at a negative charge, since the search stops where PBEsol shows no level of the defect's own for more electrons, so such a state isn't ruled out.", "O₂ is taken as no richer than at 1000 K and 1 bar, and all else is at 0 K. With the Fermi level less than 1.19 eV above the valence-band top its energy is below zero, so it would form until it had pushed the Fermi level back.", "The remaining notes are on the crystal's structure and ground state.", "The ground state's band edges weren't searched for again with spin–orbit coupling, so its gap with that may be too wide.", "Without spin–orbit coupling, a wide gap in r²SCAN of an oxide of Bi is typically within about 10% of the measured edge of absorption."], "on_the_method": {"known_error": "This sort of defect wasn't checked systematically, but donors' levels deeper than 0.1 eV were 0.4 eV from measured ones on average, and anion vacancies' 0.6 eV; formation energies were 0.5 eV off for Schottky and Frenkel pairs, nearly all in halides, and a like calculation of neutral oxygen vacancies was 0.8 eV off."}}, "run_times": {"this_property": ["Our DFT code, r²SCAN single point (36 atoms, 24 k-points): 15 s on 4 vCPUs (AMD EPYC).", "Our DFT code, r²SCAN single point (36 atoms, 105 k-points): 13 s on 16 vCPUs (AMD EPYC).", "Our DFT code, HSE06 single point with band energies (36 atoms, 12 k-points, bands at 4 k-points): 4.5 min on 16 vCPUs (Intel Xeon).", "Our DFT code, r²SCAN single point with band energies (36 atoms, 45 k-points, bands at 4 k-points): 21 s on 16 vCPUs (Intel Xeon).", "Our DFT code, r²SCAN DFPT Γ-point phonons, permittivity and Born charges with their ground state (36 atoms, 24 k-points, further k-points of its own for the field's response): 4.0 min on 16 vCPUs (Intel Xeon).", "pydefect, finite-size charge corrections, 10 runs: 2 s each on 4 vCPUs (Intel Xeon), summing to 20 s.", "Its runs, timed or not, include those on the perfect crystal, and any on an element, but not those behind its hull of competing phases."]}}